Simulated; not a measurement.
{"formula": "C14H10Cl4FeO2S7", "space_group": "P-1", "property": "Bader charges", "method": {"name": "r²SCAN+rVV10, with Bader's analysis of the density", "program": "our DFT code", "known_error": "In our tests on over 100 crystals, our DFT code's and VASP's mean charges of an element differed by 0.01 e in the median, and by about 0.3 e at most, in perchlorates, where our DFT code's match a calculation with all the electrons."}, "notes": ["Sites are numbered by element in the order of the structure's list, and are given only where an element's atoms differ by 0.05 e or more.", "A Bader charge is not an oxidation state: in a salt it's usually smaller, and in an alloy it also counts how the atoms share the space.", "Our own script averages the atoms' charges, and gives any maximum of the density on a bond between two like atoms of a non-metal or metalloid to those atoms.", "The remaining notes are on the crystal's structure and ground state.", "Without a U, the gap in r²SCAN+rVV10 of a compound with moments on an open d shell can be several times too narrow.", "r²SCAN+rVV10 can choose the wrong magnetic order, or give one to a crystal that really has none."], "structure": {"cell": {"a": 7.346, "b": 9.05, "c": 17.357, "alpha": 100.48, "beta": 94.68, "gamma": 108.46}, "sites": [["Fe", "2i", 0.1042, 0.0482, 0.1528], ["H", "2i", 0.0742, 0.6545, 0.7462], ["H", "2i", 0.0982, 0.4557, 0.0739], ["H", "2i", 0.1928, 0.6317, 0.9892], ["H", "2i", 0.2934, 0.3864, 0.0624], ["H", "2i", 0.2708, 0.6721, 0.819], ["H", "2i", 0.3527, 0.5312, 0.9587], ["H", "2i", 0.3928, 0.7987, 0.7063], ["H", "2i", 0.3749, 0.2461, 0.9664], ["H", "2i", 0.4624, 0.8596, 0.0399], ["H", "2i", 0.4689, 0.6321, 0.7105], ["C", "2i", 0.0847, 0.3754, 0.6732], ["C", "2i", 0.0956, 0.8317, 0.451], ["C", "2i", 0.136, 0.4477, 0.6116], ["C", "2i", 0.2026, 0.6212, 0.758], ["C", "2i", 0.2153, 0.9682, 0.5041], ["C", "2i", 0.2544, 0.4947, 0.0726], ["C", "2i", 0.3144, 0.5977, 0.0101], ["C", "2i", 0.3436, 0.6702, 0.7015], ["C", "2i", 0.3649, 0.6064, 0.1483], ["C", "2i", 0.4105, 0.1699, 0.6324], ["C", "2i", 0.4852, 0.7518, 0.0515], ["C", "2i", 0.4694, 0.2501, 0.5716], ["C", "2i", 0.4865, 0.7446, 0.1366], ["C", "2i", 0.4755, 0.2317, 0.7138], ["O", "2i", 0.1399, 0.4491, 0.7494], ["O", "2i", 0.2488, 0.5994, 0.62], ["S", "2i", 0.0409, 0.3339, 0.5173], ["S", "2i", 0.0714, 0.8197, 0.35], ["S", "2i", 0.237, 0.9779, 0.6046], ["S", "2i", 0.3529, 0.1374, 0.4759], ["S", "2i", 0.3555, 0.5827, 0.2444], ["S", "2i", 0.3747, 0.566, 0.4167], ["S", "2i", 0.3825, 0.1184, 0.7802], ["Cl", "2i", 0.0177, 0.7883, 0.1388], ["Cl", "2i", 0.1153, 0.8895, 0.9148], ["Cl", "2i", 0.1376, 0.1674, 0.2791], ["Cl", "2i", 0.3898, 0.138, 0.1159]], "relaxed_in": "r²SCAN+rVV10", "starting_structure": "a measured one from the Crystallography Open Database"}, "values": {"mean_charges_e": {"Fe": 1.53, "H": 0.07, "C": -0.01, "O": -1.12, "S": 0.36, "Cl": -0.6}, "charges_of_unlike_sites_e": {"H1": 0.09, "H2": 0.05, "H3": 0.03, "H4": 0.05, "H5": 0.11, "H6": 0.02, "H7": 0.08, "H8": 0.05, "H9": 0.08, "H10": 0.09, "C1": 0.5, "C2": -0.33, "C3": 0.5, "C4": 0.4, "C5": -0.35, "C6": 0.04, "C7": 0.02, "C8": 0.41, "C9": -0.2, "C10": -0.1, "C11": 0.04, "C12": -0.46, "C13": -0.19, "C14": -0.37, "S1": 0.42, "S2": 0.43, "S3": 0.32, "S4": 0.34, "S5": 0.45, "S6": 0.15, "S7": 0.4}, "mean_basin_volumes_Å3": {"Fe": 11.1, "H": 6.3, "C": 9.2, "O": 14.4, "S": 23.6, "Cl": 33.2}}, "ground_state": {"method": "r²SCAN+rVV10", "program": "our DFT code", "energy_above_hull_meV_per_atom": 228, "magnetic_order": "antiferromagnetic"}, "run_times": {"this_property": ["Our DFT code, r²SCAN+rVV10 single point with Bader charges (152 atoms, 24 k-points, spin-polarised): 23 min on 16 vCPUs (Intel Xeon)."]}}